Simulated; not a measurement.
{"formula": "ScPd2In3", "space_group": "Pmc2_1", "property": "electric field gradients and quadrupole couplings", "method": {"name": "r²SCAN", "program": "our DFT code", "known_error": "In our tests on 74 crystals, 83 quadrupole couplings of various elements lay typically 10% from the measured ones, and within 25% four times in five, though small ones can be far off."}, "notes": ["The gradients are for atoms at rest. Vzz is the tensor's principal value of largest size. A coupling is the size of eQVzz/h, for the isotope's tabulated quadrupole moment Q (Stone, IAEA, INDC(NDS)-0833, 2021). A site's number counts its element's sites in the structure's order.", "Spin–orbit coupling is left out, which can move the gradients at and beside In. In our tests it moved some heavy elements' by next to nothing, and Bi's in Bi₂Se₃ by over half."], "caution": "Some of these results are doubtful; see the notes after them.", "structure": {"cell": {"a": 3.801, "b": 8.785, "c": 7.168}, "sites": [["Sc", "2a", 0, 0.0628, 0], ["Pd", "2a", 0, 0.4086, 0.2515], ["Pd", "2b", 0.5, 0.108, 0.7193], ["In", "2a", 0, 0.3078, 0.6151], ["In", "2b", 0.5, 0.1879, 0.317], ["In", "2b", 0.5, 0.394, 0.9545]], "relaxed_in": "r²SCAN", "starting_structure": "a calculated one from the Alexandria database"}, "values": {"sites": {"Sc": {"Vzz_1e21_V_per_m2": 3.98, "asymmetry": 0.18, "isotope": "45Sc", "quadrupole_coupling_size_MHz": 21.2, "highest_NQR_line_MHz": 4.52}, "Pd1": {"Vzz_1e21_V_per_m2": -2.46, "asymmetry": 0.03, "isotope": "105Pd", "quadrupole_coupling_size_MHz": 39.2, "highest_NQR_line_MHz": 11.8}, "Pd2": {"Vzz_1e21_V_per_m2": -5.99, "asymmetry": 0.2, "isotope": "105Pd", "quadrupole_coupling_size_MHz": 95.6, "highest_NQR_line_MHz": 28.5}, "In1": {"Vzz_1e21_V_per_m2": -10.9, "asymmetry": 0.49, "Vzz_axis": "at 36° to its shortest bond (to Pd)", "isotope": "115In", "quadrupole_coupling_size_MHz": 203, "highest_NQR_line_MHz": 33.1}, "In2": {"Vzz_1e21_V_per_m2": -7.43, "asymmetry": 0.34, "Vzz_axis": "towards a neighbouring Pd", "isotope": "115In", "quadrupole_coupling_size_MHz": 139, "highest_NQR_line_MHz": 22.9}, "In3": {"Vzz_1e21_V_per_m2": 2.83, "asymmetry": 0.31, "Vzz_axis": "along a", "isotope": "115In", "quadrupole_coupling_size_MHz": 52.8, "highest_NQR_line_MHz": 8.74}}}, "ground_state": {"method": "r²SCAN", "program": "our DFT code", "energy_above_hull_meV_per_atom": 59, "magnetic_order": "none"}, "notes_on_the_results": {"notes": ["By Löwdin's projections, In1's p orbital along the axis of Vzz holds 0.85 electrons, and the two across it 0.65 each on average; In2's p orbital along the axis of Vzz holds 0.85 electrons, and the two across it 0.78 each on average; In3's p orbital along the axis of Vzz holds 0.65 electrons, and the two across it 0.69 each on average. These counts move charge from anions to cations, so they compare only between sites with like neighbours, and to about 0.03 electron. In our tests an imbalance of under 0.2 electron followed the gradient poorly.", "The gradient at Pd1 and Pd2 is what is left of large parts that cancel. In our repeats of gradients over 0.3 × 10²¹ V/m² that passed our other checks, our DFT code's and VASP's sizes differed by over a quarter at 3 of 36 sites of Pd and 12 of 55 of Pt.", "At Sc, Pd1 and Pd2, a coarser mesh of k-points may change the gradient by up to a quarter, or by 0.04 × 10²¹ V/m² where it is small."]}, "run_times": {"this_property": ["Our DFT code, r²SCAN single point with electric field gradients (12 atoms, 840 k-points): 46 s on 16 vCPUs (Intel Xeon).", "Our DFT code, r²SCAN single point with electric field gradients (12 atoms, 360 k-points): 85 s on 4 vCPUs (Intel Xeon).", "Our DFT code, r²SCAN single point (12 atoms, 360 k-points): 2.5 min on 4 vCPUs (Intel Xeon).", "Together these used 28 vCPU-minutes."]}}